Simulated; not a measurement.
{"formula": "InB3O6", "space_group": "C2", "property": "electric field gradients and quadrupole couplings", "method": {"name": "r²SCAN", "program": "dft", "known_error": "In our tests on 74 crystals, 83 quadrupole couplings of various elements lay typically 10% from the measured ones, and within 25% four times in five, though small ones can be far off."}, "notes": ["The gradients are for atoms at rest. Vzz is the tensor's principal value of largest size. A coupling is the size of eQVzz/h, for the isotope's tabulated quadrupole moment Q (Stone, IAEA, INDC(NDS)-0833, 2021). A site's number counts its element's sites in the structure's order.", "Spin–orbit coupling is left out, which can move the gradients at and beside In. In our tests it moved some heavy elements' by next to nothing, and Bi's in Bi₂Se₃ by over half.", "The remaining notes are on the crystal's structure and ground state.", "The gap in r²SCAN is typically 20 to 30% too narrow, by our tests."], "caution": "Some of these results are doubtful; see the notes after them.", "values": {"sites": {"In": {"Vzz_1e21_V_per_m2": -6.11, "asymmetry": 0.56, "Vzz_axis": "at 15° to its shortest bond (to O)", "isotope": "115In", "quadrupole_coupling_size_MHz": 114, "highest_NQR_line_MHz": 18.5}, "B1": {"Vzz_1e21_V_per_m2": -0.59, "asymmetry": 0.83, "isotope": "11B", "quadrupole_coupling_size_MHz": 0.582, "highest_NQR_line_MHz": 0.323}, "B2": {"Vzz_1e21_V_per_m2": 2.4, "asymmetry": 0.31, "isotope": "11B", "quadrupole_coupling_size_MHz": 2.36, "highest_NQR_line_MHz": 1.2}, "O1": {"Vzz_1e21_V_per_m2": -7.86, "asymmetry": 0.79, "isotope": "17O", "quadrupole_coupling_size_MHz": 4.87, "highest_NQR_line_MHz": 1.33}, "O2": {"Vzz_1e21_V_per_m2": 9.89, "asymmetry": 0.27, "isotope": "17O", "quadrupole_coupling_size_MHz": 6.12, "highest_NQR_line_MHz": 1.81}, "O3": {"Vzz_1e21_V_per_m2": -5.32, "asymmetry": 0.73, "isotope": "17O", "quadrupole_coupling_size_MHz": 3.29, "highest_NQR_line_MHz": 0.911}}}, "structure": {"cell": {"a": 6.169, "b": 5.973, "c": 6.522, "beta": 93.1}, "sites": [["In", "2a", 0, 0, 0], ["B", "2b", 0, 0.9042, 0.5], ["B", "4c", 0.2184, 0.2054, 0.7054], ["O", "4c", 0.0514, 0.0472, 0.6829], ["O", "4c", 0.1851, 0.7701, 0.4622], ["O", "4c", 0.2475, 0.7648, 0.0918]], "relaxed_in": "r²SCAN", "starting_structure": "a calculated one, made by putting other elements into a structure from the Materials Project or the Crystallography Open Database and relaxing it with the learned potential PET-OMat"}, "ground_state": {"method": "r²SCAN", "program": "dft", "energy_above_hull_meV_per_atom": 43, "magnetic_order": "none"}, "notes_on_the_results": {"notes": ["By Löwdin's projections, In's p orbital along the axis of Vzz holds 0.32 electrons, and the two across it 0.33 each on average. These counts move charge from anions to cations, so they compare only between sites with like neighbours, and to about 0.03 electron. In our tests an imbalance of under 0.2 electron followed the gradient poorly.", "Where the asymmetry is near 1, Vzz's sign and axis say little."]}, "run_times": {"this_property": ["r²SCAN single point with electric field gradients (10 atoms, 324 k-points): 15 s on 4 vCPUs (AMD EPYC).", "r²SCAN single point (10 atoms, 324 k-points): 24 s on 4 vCPUs (AMD EPYC).", "Together these used 2.6 vCPU-minutes."]}}